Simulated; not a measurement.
{"film": "amorphous In–Zn oxide (In:Zn = 1:3)", "defect": "an oxygen vacancy", "method": "Plane-wave PAW DFT in VASP 6.6.1, with the potentials In_d, Ga_d_GW, Zn, O and H, at 450 eV, in a periodic amorphous cell of about 72 metal atoms, made self-consistent at the one k-point (¼, ¼, ¼). Each run begins with a rough one in PBEsol, which in a charged cell gives a BRMIX warning, as it starts from neutral atoms. Every run is a single point at a structure that r²SCAN relaxed in our DFT code, in a cell that a learned potential had quenched. A defect's structure is a minimum from a search about one site. It needn't be the lowest there, nor its charge the stable one. The cell has one defect for about 100 O, and a uniform background cancels any charge. Its O are matched to the perfect film's by the least movement, which also names any vacant site, and a distance from the defect is from the nearest of that site and its H. r²SCAN and LAK are meta-GGAs, and HSE06 is a screened hybrid. A quadrupole coupling, as NMR sees it, is C_Q = eQV_zz/h, where V_zz is the largest principal value in size of the electric field gradient at the nucleus, with the atoms at rest and no spin. η is that tensor's asymmetry, from 0 to 1, and near 1 the sign of C_Q means little. Q is 2.85783 for ²H, −25.58 for ¹⁷O, 772 for ¹¹⁵In, 107 for ⁷¹Ga and 122 for ⁶⁷Zn, in mb (Pyykkö, Mol. Phys. 116, 1328, 2018), the last good to 8%. The cores are frozen, so their polarisation is left out. The atoms described are any H, any hydroxyl's O, the nearest metal to any H on metal and, where electrons are trapped, the nearby metal or pair of metals whose spheres gain most s electrons in r²SCAN. Beside an H, those must also match the metals that hold the electrons in our DFT code. If that leaves no O or no metal, the most changed one is added, which is that within 4 Å whose 1s level the defect moves most, up or down. In, Ga and Zn count as bonded to O within 2.65, 2.35 and 2.5 Å, and to H within 2.45, 2.2 and 2.25, and H to O within 1.3.", "film's_making": "The film is modelled by 7 cubic, periodic and stoichiometric cells of 153 atoms, with no surface and no hydrogen of their own. A learned potential cooled each from a melt, at 30 K/ps from 1,900 to 700 K, at no pressure. Most compositions were cooled more slowly, but those like this one then tend to crystallise. 3 more of this film's cells were dropped for beginning to crystallise. r²SCAN relaxed the cells to zero pressure, though a cube keeps a shear stress of about 1 GPa, and aged them: it put a vacancy (neutral, and +2) or a proton at each O, or a hydride beside each metal atom, relaxed, undid that and relaxed again, and kept any form that was over 0.04 eV lower with no O–O or metal–metal bond. A wider search can still find lower ones. A sputtered or ALD film isn't made so, and its structure may differ.", "known_errors": "Against PySCF's r²SCAN with all electrons in 11 small molecules, the gradients at In, Ga and Zn were on average 10 to 12% too small with the usual potentials, and 2 to 4% with semicore ones, which free the next s and p shells. With either they were about 4% too small at O, and 3% too large at H. In four cells of amorphous InGaZnO₄, semicore potentials raised In's by 10%, Ga's by 9% and Zn's by 4%. No value here is corrected for that. In five defects' cells with the usual potentials, a cutoff of 600 eV or four k-points moved an element's in r²SCAN by under 1% on average. No larger cell was tried, and no second code has repeated a film.", "lab_check": "Against seven measured couplings of Zn, Ga and O in crystalline oxides and hydroxides, r²SCAN's median miss was 20%, which misses our bar of 15%, LAK's 20% and HSE06's 18%. r²SCAN's were 20 to 26% too small at three Ga, 43% at the one Zn, and up to 17% too large at three O. With semicore potentials, which we tried afterwards, its median miss was 18%. We found none at In or H, or in a film.", "series": "Quadrupole couplings: oxygen vacancies in amorphous In–Zn oxide (In:Zn = 1:3)", "cell": {"name": "cell 7, site 93", "atoms_with_no_defect": "In18 Zn54 O81", "side_Å": 12.42, "film's_density_g/cm³": 6.03}, "charge": "+2", "metals_about_the_vacant_site_in_the_perfect_film": "In2Zn2", "atoms_within_4_Å_of_the_defect_or_described_below,_by_their_numbers_in_this_cell,_xyz_in_Å": "the vacant site: 0.00 0.00 0.00; O 97: -1.35 0.14 -1.71; In 17: -1.34 1.86 -0.56; In 12: 2.26 -0.44 -0.85; Zn 20: -1.30 -1.10 1.79; O 143: -2.08 0.71 1.36; O 134: 2.50 0.59 0.87; O 108: 0.54 -1.49 2.36; Zn 19: 1.42 2.08 1.38; Zn 67: -1.87 -1.66 -1.42; O 90: 1.64 0.26 -2.64; O 92: -1.97 -2.46 0.40; O 133: 0.19 3.16 0.22; O 123: 2.21 -2.44 -0.28; O 127: -0.25 -2.99 -1.76; In 11: -0.37 0.79 -3.45; O 131: 0.32 1.92 3.01; Zn 38: 0.79 0.10 3.59; O 140: -0.58 2.89 -2.35; Zn 58: -1.60 2.00 2.84", "nuclei": [{"nucleus": "¹⁷O of atom 143", "is": "the most changed O within 4 Å", "neighbours_(and_how_many_O_each_metal_has)": "Zn at 2.01 Å (4 O), Zn at 2.02 Å (4 O), In at 2.17 Å (5 O), In at 2.36 Å (5 O)", "from_the_defect_Å": 2.58, "in_the_perfect_film": "Zn at 1.96 Å (4 O), Zn at 2.00 Å (5 O), In at 2.10 Å (5 O), In at 2.47 Å (6 O)", "moved_from_there_Å": 0.19, "in_the_perfect_film_in_r²SCAN": {"C_Q_MHz": 1.65, "η": 0.94}, "C_Q_MHz": {"r²SCAN": -2.03, "LAK": -1.96, "HSE06": -2.24}, "η": {"r²SCAN": 0.91, "LAK": 0.9, "HSE06": 0.83}}, {"nucleus": "¹¹⁵In of atom 12", "is": "the most changed metal within 4 Å", "neighbours": "O at 2.01, 2.02, 2.09 and 2.16 Å; nearest metal Zn at 2.98 Å", "from_the_defect_Å": 2.45, "in_the_perfect_film": "O at 2.05, 2.07, 2.12, 2.17 and 2.32 Å; nearest metal Zn at 3.14 Å", "moved_from_there_Å": 0.3, "in_the_perfect_film_in_r²SCAN": {"C_Q_MHz": -198, "η": 0.48}, "C_Q_MHz": {"r²SCAN": 335, "LAK": 329, "HSE06": 357}, "η": {"r²SCAN": 0.65, "LAK": 0.65, "HSE06": 0.66}}], "other_atoms_within_4_Å": {"columns": "the atom (and its neighbours), its distance from the defect in Å, C_Q in MHz in the perfect film in r²SCAN, the same here in r²SCAN, LAK and HSE06, and η here in r²SCAN", "rows": ["O 97 (In2Zn, was In2Zn2) 2.19 3.03 4.85 4.41 5.15 0.19", "In 17 (5 O, was 6 O) 2.36 -203 149 147 158 0.80", "Zn 20 (4 O, was 5 O) 2.47 -20.9 12.1 12.3 12.3 0.94", "O 134 (InZn2) 2.71 3.58 5.08 4.68 5.29 0.37", "O 108 (InZn3) 2.84 -3.79 3.20 3.05 -3.28 0.93", "Zn 19 (4 O) 2.87 -19.0 -14.7 -14.8 -15.1 0.74", "Zn 67 (4 O) 2.87 -17.3 24.9 25.5 25.5 0.58", "O 90 (In3Zn) 3.12 4.17 -4.75 -4.38 -5.07 0.88", "O 92 (InZn3) 3.17 3.34 2.67 2.46 2.82 0.36", "O 133 (In2Zn2) 3.17 2.03 2.17 2.18 2.20 0.68", "O 123 (In3Zn) 3.30 2.46 2.73 2.64 2.82 0.80", "O 127 (In2Zn2) 3.48 3.90 4.97 4.66 5.21 0.17", "In 11 (6 O) 3.56 -178 -288 -286 -303 0.56", "O 131 (Zn4) 3.59 1.91 1.65 1.56 1.72 0.79", "Zn 38 (4 O) 3.68 -12.1 10.6 10.9 10.8 0.97", "O 140 (In3Zn) 3.77 4.10 3.37 3.13 3.52 0.62", "Zn 58 (4 O) 3.83 17.0 18.6 19.0 18.9 0.24"]}, "run_times": ["r²SCAN ground state, with core levels and field gradients, in VASP, 2 runs (152 to 153 atoms): 355 to 518 s each on 16 vCPUs (AMD EPYC, Intel Xeon).", "LAK ground state, with core levels and field gradients, in VASP (152 atoms): 705 s on 16 vCPUs (AMD EPYC).", "HSE06 ground state, with core levels and field gradients, in VASP (152 atoms): 3,148 s on 16 vCPUs (AMD EPYC)."]}